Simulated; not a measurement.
{"material": "amorphous SiO₂/largely crystalline HfO₂ with an oxide layer of 75% P and 25% Zr", "family": "dipole layers between amorphous silica and largely crystalline hafnia", "design": {"dopant": "Zr", "codopant": "P", "share": 75}, "added_cations_1e14_per_cm2": {"P": 5.44, "Zr": 1.81}, "method": "Learned potentials made this structure. NEP89 quenched the two films, and PET-MAD relaxed them, and then, with every mass set to 25 u, melted the middle of the stack at 5000 K, held it at 3200 K for 4.5 ps, cooled it to 1400 K in 9 ps and then to 100 K, and relaxed it. r²SCAN at 500 eV (PAW, Γ point, dipole correction) then relaxed it for up to 12 steps, towards 0.12 eV/Å. Atoms tagged 0 stayed where the potentials put them, and those tagged 2 moved as one body. The undoped stacks' and crystalline oxides' values were calculated beforehand in the DFT code, with the same PAW files. A threshold shift is the vacuum step of a blank, which is the same stack with a layer of HfO₂, less this stack's. In trials with P alone, no chain of bonds joined the silica to the hafnia in 3 of 16 cells. The shift of such a cell is that of two separate faces with the oxide between them, and not of a bonded gate stack.", "check_against_measurements": "This method missed its check: for six elements, differences between mean shifts were 0.32 V off, where 0.25 was allowed and predicting no change gives 0.44. That supports a large change's direction, and not its size. The other quantities are unchecked. No measured shift was compared for P. No measured shift was compared for Zr.", "limits": "There is no silicon channel, gate metal or fixed charge, and the layer was put at the interface by hand. The potentials have no explicit long-range electrostatics. PET-MAD's energies favour large dipoles more than r²SCAN's do, so it probably exaggerates differences between layers. The slab's free faces can set its gap. The melt's height is fixed by an assumed volume for each oxide, which the added thickness mostly repeats.", "note": "This is one small glass. Its step scatters from glass to glass by 0.6 to 1.2 V, depending on the layer, so only the mean of many is a prediction. A state's shares are as the DFT code divides it among the atoms, and another division would give other shares.", "zero_of_the_shifts": "The blank only adds HfO₂ to HfO₂, which should shift nothing, yet its vacuum step lies 0.26 ± 0.05 V from that of the stack with no layer, for an unknown cause. So the zero of these shifts is unsure by about that much, and those from the blank were mostly more negative than the measured ones.", "threshold_shift_of_all_cells_V": {"mean": -0.471, "standard_error": 0.108, "cells": 128, "mean_from_the_stack_with_no_layer": -0.206}, "r2SCAN": {"vacuum_step_hafnia_less_silica_eV": -1.724, "slab_gap_eV": 4.183, "highest_filled_state_shares": {"O": 0.96, "Si": 0.04, "Hf": 0.0, "Zr": 0.0, "P": 0.0}, "lowest_empty_state_shares": {"O": 0.4, "Si": 0.0, "Hf": 0.6, "Zr": 0.0, "P": 0.0}, "threshold_shift_V": -0.276, "largest_force_left_eV_per_angstrom": 0.091, "dopants": {"P": {"effective_coordination_number": 3.95, "oxygen_bond_angstrom": 1.535, "share_of_its_oxygens_on_Si": 0.25, "share_of_its_oxygens_on_Hf": 0.42}, "Zr": {"effective_coordination_number": 5.01, "oxygen_bond_angstrom": 2.057, "share_of_its_oxygens_on_Si": 0.18, "share_of_its_oxygens_on_Hf": 0.09}}, "Si_O_Si_bridges": 43, "oxygens_on_one_Si": 10, "O_O_bonds": 0}, "HSE06_on_that_structure": {"vacuum_step_hafnia_less_silica_eV": -1.832, "slab_gap_eV": 5.32}, "structure_from_the_learned_potentials": {"cell_angstrom": [10.5, 10.5, 30.0], "elements": "O O O O Si O O Si O O O Si O O Si O O Si O O O O O O O O O O Si O Si O Si O O Si O Si O O O O Si O Si O O Si O O Si Si Si O O Si O O O O O Si Si O Si Si O Si Si Si O O O O O O O O O O O Hf Hf O Hf Hf O O O O O O O O O O O O O Hf O Hf O Hf O O O Hf O O O O Hf O O O O O Hf O Hf O Hf Hf Hf Hf Hf Hf Hf Hf O O O Hf Hf O O Hf O O O Hf O Hf O Zr O O P P O O O O O P O O O O O O P O Zr O O O P O P", "tags": "101111010100111100110011010010011000100010010101010101110000000101001001112111112221212111222121222222121211122211112212112111112122122222221112111111111111111111111111111", "positions_angstrom": [[1.119, 2.07, 9.756], [8.316, 8.392, 5.394], [6.403, 5.415, 13.15], [4.856, 4.216, 15.215], [0.262, 3.798, 13.591], [6.886, 5.631, 10.586], [6.318, 6.711, 5.216], [6.762, 4.576, 11.814], [1.421, 1.264, 5.47], [5.838, 3.173, 11.759], [6.534, 1.057, 5.895], [5.37, 5.598, 5.908], [5.257, 8.366, 9.983], [4.01, 5.917, 9.922], [6.202, 3.442, 15.388], [0.22, 3.37, 12.031], [9.181, 1.003, 5.536], [1.27, 0.757, 8.767], [6.573, 2.375, 14.232], [7.575, 0.907, 12.378], [0.269, 9.429, 5.67], [5.67, 9.144, 5.702], [9.394, 9.536, 12.24], [3.531, 7.991, 8.275], [2.613, 5.385, 7.511], [7.535, 7.497, 12.124], [7.86, 4.992, 8.072], [8.038, 2.604, 7.252], [6.22, 7.032, 13.007], [3.978, 0.631, 5.671], [2.709, 4.539, 6.126], [9.214, 6.21, 10.012], [4.19, 7.371, 10.758], [3.137, 3.019, 6.424], [5.168, 0.045, 7.968], [8.206, 8.943, 8.295], [1.108, 9.906, 9.645], [0.126, 0.5, 6.053], [1.202, 4.577, 5.534], [2.591, 0.856, 7.84], [1.775, 10.101, 12.189], [9.595, 8.329, 7.716], [6.825, 8.054, 5.977], [4.819, 7.147, 12.201], [2.78, 1.459, 6.339], [3.556, 10.211, 9.997], [8.992, 4.563, 5.732], [7.913, 7.025, 10.611], [10.44, 6.802, 5.742], [8.061, 3.626, 12.288], [10.389, 5.257, 6.215], [2.263, 9.543, 10.763], [3.793, 6.082, 8.351], [9.515, 1.252, 10.963], [9.461, 3.584, 9.733], [7.004, 2.415, 12.679], [3.939, 5.173, 5.239], [8.042, 10.459, 7.729], [7.034, 8.044, 7.606], [0.086, 0.824, 7.666], [4.993, 6.322, 7.308], [9.786, 8.22, 6.101], [7.77, 4.099, 6.722], [8.021, 8.481, 9.838], [9.235, 4.966, 8.941], [4.386, 9.291, 8.895], [6.305, 4.276, 6.064], [5.329, 0.082, 6.345], [10.375, 2.624, 10.645], [7.97, 1.132, 6.617], [10.423, 5.112, 7.849], [2.688, 7.972, 10.916], [7.345, 1.557, 18.606], [9.975, 3.439, 21.044], [5.759, 7.056, 24.73], [9.995, 7.207, 20.986], [5.766, 7.052, 20.67], [4.709, 3.468, 21.185], [4.566, 0.159, 21.119], [4.632, 9.014, 19.237], [8.522, 1.805, 22.968], [1.802, 8.802, 24.356], [4.388, 0.053, 23.257], [2.349, 1.829, 19.945], [9.636, 3.555, 23.257], [5.956, 5.03, 20.585], [5.8, 5.3, 22.774], [7.634, 5.448, 19.405], [9.801, 7.701, 17.665], [7.139, 0.266, 20.807], [8.201, 7.051, 24.782], [2.949, 0.053, 24.781], [3.273, 5.303, 22.969], [1.315, 7.707, 13.399], [0.508, 7.055, 24.728], [2.044, 4.551, 16.992], [5.759, 3.552, 24.732], [0.552, 8.801, 22.771], [2.95, 3.552, 24.784], [1.801, 5.302, 24.356], [8.201, 0.052, 24.78], [7.054, 8.802, 24.358], [3.223, 7.149, 21.083], [1.802, 1.801, 24.356], [10.11, 5.277, 18.888], [0.55, 5.303, 22.77], [9.863, 0.111, 21.088], [1.465, 7.932, 20.877], [7.816, 8.665, 19.598], [3.272, 1.804, 22.968], [8.524, 8.802, 22.967], [8.521, 5.304, 22.966], [8.891, 6.944, 19.378], [8.956, 3.312, 17.186], [1.762, 9.681, 20.15], [9.177, 10.058, 17.555], [8.2, 3.554, 24.784], [5.8, 1.795, 22.774], [3.984, 7.007, 19.064], [0.549, 1.794, 22.772], [0.843, 6.022, 17.424], [7.233, 3.318, 20.51], [7.052, 1.801, 24.358], [6.025, 9.028, 20.669], [3.256, 0.19, 19.345], [8.914, 3.655, 19.294], [0.574, 1.753, 20.711], [2.935, 3.822, 15.421], [4.387, 3.554, 23.26], [5.852, 1.872, 20.713], [2.95, 7.052, 24.782], [5.8, 8.801, 22.774], [9.849, 1.788, 19.122], [9.638, 0.054, 23.255], [7.053, 5.303, 24.358], [3.272, 8.803, 22.967], [0.509, 3.555, 24.726], [4.388, 7.055, 23.258], [5.76, 0.054, 24.73], [0.509, 0.053, 24.728], [6.068, 2.578, 16.785], [8.671, 0.118, 19.449], [6.076, 7.818, 14.375], [9.638, 7.054, 23.255], [1.228, 6.93, 15.68], [0.565, 9.631, 13.717], [7.451, 4.474, 15.613], [9.916, 1.007, 13.475], [9.11, 0.516, 12.277], [9.076, 8.78, 16.709], [9.67, 5.472, 16.192], [4.957, 1.514, 18.756], [4.08, 9.877, 15.397], [0.331, 5.459, 13.676], [1.691, 0.017, 15.144], [2.981, 0.316, 15.912], [7.625, 8.305, 16.636], [4.613, 7.378, 17.16], [6.094, 0.047, 17.021], [2.752, 0.01, 17.415], [1.889, 7.072, 18.884], [1.557, 3.133, 14.214], [6.114, 1.366, 17.708], [2.728, 5.626, 14.244], [5.595, 8.626, 16.101], [3.366, 1.798, 15.803], [4.688, 5.2, 19.127], [9.514, 3.473, 14.668], [8.952, 4.184, 15.946], [9.753, 8.928, 15.369], [1.445, 6.444, 14.236]]}, "structure_after_r2SCAN": {"cell_angstrom": [10.5, 10.5, 30.0], "elements": "O O O O Si O O Si O O O Si O O Si O O Si O O O O O O O O O O Si O Si O Si O O Si O Si O O O O Si O Si O O Si O O Si Si Si O O Si O O O O O Si Si O Si Si O Si Si Si O O O O O O O O O O O Hf Hf O Hf Hf O O O O O O O O O O O O O Hf O Hf O Hf O O O Hf O O O O Hf O O O O O Hf O Hf O Hf Hf Hf Hf Hf Hf Hf Hf O O O Hf Hf O O Hf O O O Hf O Hf O Zr O O P P O O O O O P O O O O O O P O Zr O O O P O P", "tags": "101111010100111100110011010010011000100010010101010101110000000101001001112111112221212111222121222222121211122211112212112111112122122222221112111111111111111111111111111", "positions_angstrom": [[1.161, 2.092, 9.721], [8.316, 8.392, 5.394], [6.472, 5.404, 13.13], [5.155, 4.292, 15.297], [0.532, 3.854, 13.536], [6.95, 5.617, 10.578], [6.318, 6.711, 5.216], [6.861, 4.557, 11.808], [1.421, 1.264, 5.47], [5.974, 3.13, 11.785], [6.534, 1.057, 5.895], [5.37, 5.598, 5.908], [5.306, 8.356, 9.943], [4.042, 5.926, 9.922], [6.499, 3.506, 15.423], [0.389, 3.457, 11.978], [9.181, 1.003, 5.536], [1.27, 0.757, 8.767], [6.792, 2.416, 14.27], [7.745, 0.909, 12.46], [0.269, 9.429, 5.67], [5.67, 9.144, 5.702], [9.565, 9.56, 12.274], [3.54, 7.992, 8.263], [2.613, 5.385, 7.511], [7.644, 7.476, 12.115], [7.86, 4.992, 8.072], [8.038, 2.604, 7.252], [6.325, 7.021, 12.986], [3.978, 0.631, 5.671], [2.709, 4.539, 6.126], [9.267, 6.22, 9.997], [4.259, 7.376, 10.753], [3.137, 3.019, 6.424], [5.168, 0.045, 7.968], [8.206, 8.943, 8.295], [1.157, 9.913, 9.66], [0.126, 0.5, 6.053], [1.202, 4.577, 5.534], [2.591, 0.856, 7.84], [1.922, 10.173, 12.169], [9.595, 8.329, 7.716], [6.825, 8.054, 5.977], [4.922, 7.182, 12.19], [2.78, 1.459, 6.339], [3.625, 10.218, 9.977], [8.992, 4.563, 5.732], [7.97, 7.021, 10.594], [10.44, 6.802, 5.742], [8.191, 3.655, 12.288], [10.389, 5.257, 6.215], [2.345, 9.565, 10.746], [3.793, 6.082, 8.351], [9.64, 1.295, 11.03], [9.481, 3.59, 9.745], [7.166, 2.422, 12.705], [3.939, 5.173, 5.239], [8.042, 10.459, 7.729], [7.034, 8.044, 7.606], [0.086, 0.824, 7.666], [4.993, 6.322, 7.308], [9.786, 8.22, 6.101], [7.77, 4.099, 6.722], [8.041, 8.48, 9.836], [9.235, 4.966, 8.941], [4.417, 9.278, 8.873], [6.305, 4.276, 6.064], [5.329, 0.082, 6.345], [10.456, 2.672, 10.638], [7.97, 1.132, 6.617], [10.423, 5.112, 7.849], [2.769, 7.998, 10.922], [7.746, 1.521, 18.556], [10.402, 3.43, 20.994], [6.21, 7.036, 24.677], [10.396, 7.18, 20.939], [6.179, 7.036, 20.635], [5.145, 3.448, 21.132], [4.985, 0.138, 21.064], [5.072, 9.002, 19.161], [8.973, 1.784, 22.914], [2.253, 8.781, 24.303], [4.839, 0.032, 23.204], [2.778, 1.794, 19.911], [10.087, 3.534, 23.204], [6.368, 5.013, 20.525], [6.251, 5.279, 22.721], [8.04, 5.435, 19.366], [10.163, 7.686, 17.626], [7.568, 0.25, 20.782], [8.652, 7.03, 24.729], [3.4, 0.032, 24.728], [3.724, 5.282, 22.915], [1.603, 7.756, 13.379], [0.96, 7.034, 24.675], [2.344, 4.505, 16.893], [6.21, 3.532, 24.678], [1.002, 8.78, 22.718], [3.401, 3.532, 24.731], [2.252, 5.282, 24.303], [8.652, 0.031, 24.727], [7.505, 8.781, 24.304], [3.637, 7.119, 21.039], [2.253, 1.78, 24.303], [10.506, 5.263, 18.842], [1.001, 5.282, 22.717], [10.308, 0.093, 21.029], [1.874, 7.875, 20.81], [8.228, 8.649, 19.575], [3.724, 1.783, 22.914], [8.975, 8.781, 22.914], [8.972, 5.283, 22.913], [9.285, 6.923, 19.343], [9.29, 3.318, 17.132], [2.195, 9.62, 20.089], [9.54, 10.034, 17.52], [8.651, 3.533, 24.731], [6.251, 1.774, 22.721], [4.391, 6.99, 19.017], [1.0, 1.773, 22.719], [1.222, 6.011, 17.374], [7.658, 3.296, 20.449], [7.503, 1.78, 24.305], [6.444, 9.009, 20.613], [3.664, 0.161, 19.294], [9.33, 3.643, 19.248], [0.994, 1.748, 20.654], [3.239, 3.83, 15.314], [4.838, 3.533, 23.207], [6.276, 1.853, 20.658], [3.401, 7.031, 24.728], [6.252, 8.78, 22.721], [10.259, 1.78, 19.074], [10.089, 0.033, 23.202], [7.504, 5.282, 24.305], [3.724, 8.782, 22.914], [0.96, 3.534, 24.673], [4.839, 7.034, 23.204], [6.211, 0.033, 24.677], [0.96, 0.032, 24.675], [6.43, 2.644, 16.822], [9.08, 0.109, 19.42], [6.268, 7.815, 14.357], [10.089, 7.032, 23.202], [1.578, 6.942, 15.644], [0.803, 9.658, 13.728], [7.768, 4.524, 15.593], [10.107, 1.03, 13.524], [9.284, 0.536, 12.343], [9.403, 8.75, 16.691], [10.006, 5.495, 16.169], [5.361, 1.465, 18.717], [4.413, 9.891, 15.351], [0.623, 5.512, 13.643], [2.012, -0.006, 15.118], [3.315, 0.332, 15.854], [7.952, 8.275, 16.628], [4.911, 7.368, 17.098], [6.488, 0.094, 16.897], [3.124, 0.056, 17.368], [2.294, 7.031, 18.835], [1.836, 3.162, 14.11], [6.508, 1.372, 17.656], [3.031, 5.649, 14.153], [5.915, 8.638, 16.086], [3.682, 1.813, 15.694], [5.114, 5.194, 19.063], [9.799, 3.524, 14.618], [9.27, 4.22, 15.911], [10.05, 8.896, 15.337], [1.755, 6.479, 14.189]]}, "run_times": ["melt and quench of 2 cells with the learned potential PET-MAD, 64 runs (171 atoms): 2,041 to 5,690 s each on 4 vCPUs (AMD EPYC, Intel Xeon).", "r²SCAN relaxation, 128 runs (171 atoms): 149 to 889 s each on 16 vCPUs (AMD EPYC, Intel Xeon).", "HSE06 single point, 4 runs (171 atoms): 454 to 640 s each on 16 vCPUs (AMD EPYC, Intel Xeon)."]}